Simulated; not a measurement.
{"formula": "YScTe", "space_group": "P4/nmm", "property": "relaxed structure and formation energy", "method": {"name": "r²SCAN+rVV10", "program": "dft", "known_error": "On compounds with a large volume per atom in our tests, it missed measured formation enthalpies by 0.06 eV per atom and volumes by 1.7% on average. Its competing phases and elements may have used any of our builds. Put on one zero, their energies agreed within 0.13 meV per atom in nine of ten, but about one magnetic run in fifty ended in another state."}, "notes": ["A learned potential took the relaxation's first steps, and DFT finished it. No distortion of lower symmetry was looked for, except any that an order of spins or orbitals brings, so the crystal may be unstable against one.", "The values with spin–orbit coupling rest on a further run, with no atom moved and the spins started along c. All the others leave it out.", "The hull is built from a list of measured and predicted phases of these elements, in the same method. Most of those were relaxed by a learned potential and then loosely by DFT, which in a few left the potential's cell as it was.", "In our tests the cohesive energies of 22 transition metals missed by 0.4 eV per atom on average, and a compound carries its elements' errors in proportion.", "The states at the Fermi level are averaged over about 0.1 eV.", "The formation energy is relative to hcp Y (ferromagnetic in r²SCAN+rVV10, unlike the real metal; the moments lower that metal by about 40 meV per Y atom), hcp Sc (ferromagnetic in r²SCAN+rVV10, unlike the real metal; the moments lower that metal by about 40 meV per Sc atom) and trigonal Te.", "Our list of phases has no other structure of this formula, so none was compared.", "r²SCAN+rVV10 can give a metal moments that are too large, or that the real one lacks, and can choose the wrong order."], "caution": "Some of these results are doubtful; see the notes after them.", "structure": {"origin_choice": 2, "cell": {"a": 4.224, "c": 8.385}, "sites": [["Y", "2c", 0.25, 0.25, 0.364], ["Sc", "2a", 0.75, 0.25, 0], ["Te", "2c", 0.25, 0.25, 0.7412]], "relaxed_in": "r²SCAN+rVV10", "before_relaxation": {"source": "a calculated one from the Alexandria database", "space_group": "P4/nmm", "origin_choice": 2, "cell": {"a": 4.245, "c": 8.404}, "sites": [["Y", "2c", 0.25, 0.25, 0.3627], ["Sc", "2a", 0.75, 0.25, 0], ["Te", "2c", 0.25, 0.25, 0.7408]]}}, "values": {"formation_energy_eV_per_atom": -1.057, "energy_above_hull_meV_per_atom": 0, "cohesive_energy_eV_per_atom": 4.74, "band_gap_eV": 0.0, "states_at_fermi_level_per_eV_per_atom": 0.45, "unenhanced_sommerfeld_coefficient_mJ_per_K2_per_mol_of_atoms": 1.07, "density_g_per_cm3": 5.8, "volume_Å3_per_atom": 24.93, "magnetic_order": "antiferromagnetic", "kind_of_order_is_decided_in_this_method": false, "net_moment_μB_per_formula_unit": 0.0, "formation_energy_with_spin_orbit_eV_per_atom": -1.05, "band_gap_with_spin_orbit_eV": 0.0, "states_at_fermi_level_with_spin_orbit_per_eV_per_atom": 0.45, "dimensions_of_bonding": 3, "is_polar": false, "nearest_neighbours_Å": {"Sc–Sc": 2.99, "Sc–Te": 3.03, "Y–Te": 3.11}, "neighbours": {"Y": "5 Te (4 at 3.11 and 1 at 3.16 Å), 4 Sc at 3.71 Å and 4 Y at 3.76 Å", "Sc": "4 Sc at 2.99 Å, 4 Te at 3.03 Å and 4 Y at 3.71 Å", "Te": "4 Sc at 3.03 Å and 5 Y (4 at 3.11 and 1 at 3.16 Å)"}, "lowest_mixture_of_other_formulas": [{"formula": "YTe", "space_group": "P6_3/mmc", "share_of_atoms": 0.667, "formation_energy_eV_per_atom": -1.578, "structure_is_by_analogy": true}, {"formula": "Sc", "share_of_atoms": 0.333}], "energy_above_that_mixture_meV_per_atom": -5}, "notes_on_the_results": {"notes": ["Through its 5 Te, Y shares edges with 8 Y and 4 Sc, and corners with 4 Y (Y–Te–Y 147°) and 12 Sc. Through its 4 Te, Sc shares edges with 4 Y and 4 Sc, and corners with 12 Y and 4 Sc (Sc–Te–Sc 88°).", "The YTe in the mixture lies 35 meV per atom below a measured form, which is in space group Fm-3m (COD 9008769).", "The relaxed crystal is itself among the listed phases, one from Alexandria.", "The magnetic order is undecided, since the lowest states are too close to rank with confidence."]}, "run_times": {"relaxation_and_ground_state": ["The learned potential PET-MAD, first guess at the structure, which DFT may not use (6 atoms): 10 s on 4 vCPUs (AMD EPYC).", "r²SCAN+rVV10 single point, 7 runs (6 atoms): from 6 s (64 k-points, spin-polarised) to 25 s (576 k-points, spin-polarised) on 4 vCPUs (AMD EPYC), summing to 91 s.", "r²SCAN+rVV10 single point, 8 runs (spin-polarised): from 8 s (12 atoms, 144 k-points, light settings) to 40 s (24 atoms, 90 k-points, light settings) on 16 vCPUs (AMD EPYC), summing to 2.1 min.", "r²SCAN+rVV10 relaxation (6 atoms, 294 k-points, spin-polarised, 5 steps): 10 s on 16 vCPUs (AMD EPYC).", "r²SCAN+rVV10 single point (6 atoms, 216 k-points, spin-polarised, light settings): 50 s on 4 vCPUs (AMD EPYC).", "r²SCAN+rVV10 single point (12 atoms, 144 k-points, spin-polarised, light settings): 22 s on 16 vCPUs (AMD EPYC).", "r²SCAN+rVV10 single point with band energies (12 atoms, 288 k-points, bands at 100 k-points, spin-polarised): 24 s on 16 vCPUs (AMD EPYC).", "r²SCAN+rVV10 single point with density of states (12 atoms, 98 k-points, 784-point k-mesh for the density of states, spin-polarised): 18 s on 16 vCPUs (AMD EPYC).", "r²SCAN+rVV10+SOC single point with density of states (12 atoms, 98 k-points, 784-point k-mesh for the density of states): 57 s on 16 vCPUs (AMD EPYC).", "Together these used 79 vCPU-minutes."]}}